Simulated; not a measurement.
{"formula": "Ba2Mg2MnF10", "space_group": "C2/m", "property": "phonon spectrum", "method": {"name": "harmonic phonons by finite displacements in r²SCAN+U", "program": "Our DFT code for the forces and phonopy 4.13 for the interpolation, with our own scripts for the force constants and sums", "known_error": "In our tests of r²SCAN, 11 of 136 crystals with a measured structure had an imaginary mode, and in 7 crystals whose lowest mode was at 20i to 73i cm⁻¹, VASP's lay within 9 cm⁻¹ of it."}, "notes": ["The force constants are from frozen waves at 6 distinct wavevectors, on a superlattice that is at least 11 Å across.", "The LO–TO splitting is from Born charges and ε∞ found by perturbation theory in our DFT code with PBEsol+U, on the crystal as relaxed in PBEsol+U, with a U of 3.9 eV on Mn, so the longitudinal modes and the highest frequency are less sure than the rest.", "The optical frequencies at Γ are without the shift of the longitudinal modes.", "The zone's boundary is listed only where a wave doubles the cell.", "The dispersion's lines are in the reciprocal axes of the conventional cell, and run from Γ up to the wave that doubles the primitive cell. A point with * is interpolated, which is least sure for the lowest branches, and can make a real mode imaginary. At ζ = 0 the longitudinal modes have their shift for that direction.", "A negative frequency is an imaginary one.", "Wavevectors q are in the reciprocal axes of the conventional cell.", "The remaining notes are on the crystal's structure and ground state.", "In our tests on five chlorides and bromides, the gap in r²SCAN with a U was up to 1.5 eV too narrow. We have tested no fluoride, whose gap may be several eV too narrow.", "r²SCAN+U can choose the wrong magnetic order, or give one to a crystal that really has none."], "caution": "Some of these results are doubtful; see the notes after them.", "values": {"has_imaginary_modes": true, "most_imaginary_frequency_cm-1": -29, "most_imaginary_at": "q = (1, 0, 0)", "highest_frequency_cm-1": 568, "optical_frequencies_at_gamma_cm-1": [15, 59, 64, 71, 74, 76, 79, 80, 83, 89, 97, 98, 98, 108, 115, 123, 125, 132, 133, 134, 147, 148, 151, 157, 161, 162, 165, 168, 175, 182, 182, 184, 193, 198, 200, 201, 203, 209, 212, 217, 219, 219, 232, 234, 242, 250, 256, 262, 264, 267, 273, 274, 274, 280, 285, 286, 304, 305, 320, 326, 332, 334, 350, 352, 352, 367, 375, 381, 385, 388, 393, 414, 418, 428, 432, 433, 434, 461, 469, 481, 489, 494, 501, 502, 513, 519, 524], "highest_longitudinal_frequency_at_gamma_cm-1": 564, "frequencies_at_zone_boundary_cm-1": {"q = (1, 0, 0)": [-29, 42, 43, 47, 56, 69, 71, 71, 78, 82, 88, 89, 92, 93, 101, 104, 105, 121, 122, 127, 131, 139, 141, 144, 149, 149, 149, 156, 161, 170, 171, 172, 179, 181, 182, 185, 187, 200, 208, 209, 211, 216, 221, 224, 230, 234, 236, 242, 245, 250, 253, 260, 268, 272, 278, 280, 284, 285, 295, 304, 323, 325, 326, 338, 340, 348, 358, 359, 365, 373, 384, 384, 390, 400, 414, 423, 425, 427, 440, 443, 462, 475, 484, 496, 497, 498, 504, 518, 527, 551], "q = (1, 0, 1/2)": [26, 43, 51, 52, 60, 64, 69, 71, 73, 77, 82, 87, 93, 98, 100, 102, 113, 119, 125, 127, 127, 129, 139, 148, 150, 152, 155, 156, 159, 159, 167, 171, 175, 183, 185, 187, 193, 196, 200, 213, 215, 216, 220, 223, 229, 234, 238, 245, 247, 251, 255, 257, 264, 271, 275, 281, 285, 290, 296, 309, 317, 322, 332, 334, 347, 348, 356, 358, 370, 374, 383, 384, 385, 390, 414, 423, 427, 432, 438, 442, 457, 475, 482, 486, 497, 507, 516, 516, 527, 549], "q = (0, 0, 1/2)": [32, 41, 49, 56, 61, 63, 65, 71, 75, 79, 87, 91, 92, 94, 99, 99, 101, 114, 116, 116, 130, 134, 137, 142, 146, 147, 157, 162, 164, 166, 172, 174, 179, 181, 194, 194, 195, 199, 199, 208, 214, 216, 216, 223, 228, 230, 236, 241, 252, 255, 265, 269, 270, 275, 276, 285, 286, 287, 299, 306, 316, 323, 325, 333, 335, 340, 351, 352, 371, 377, 381, 388, 392, 393, 413, 414, 428, 432, 433, 451, 461, 470, 481, 489, 494, 500, 507, 518, 521, 568], "q = (1/2, 1/2, 1/2)": [46, 53, 65, 65, 69, 69, 73, 74, 77, 82, 84, 86, 105, 106, 113, 113, 122, 126, 128, 130, 132, 137, 144, 146, 149, 150, 155, 160, 161, 169, 175, 175, 178, 186, 187, 188, 190, 204, 206, 209, 210, 211, 222, 224, 231, 241, 245, 247, 248, 254, 257, 264, 276, 281, 283, 286, 290, 298, 301, 308, 311, 315, 324, 324, 326, 342, 346, 353, 358, 362, 372, 400, 402, 408, 415, 420, 426, 434, 443, 447, 461, 473, 479, 486, 502, 504, 509, 511, 516, 533], "q = (1/2, 1/2, 0)": [54, 57, 63, 67, 69, 70, 73, 74, 76, 78, 82, 93, 94, 108, 110, 115, 118, 126, 128, 130, 134, 142, 146, 148, 148, 154, 162, 164, 167, 169, 173, 174, 177, 180, 184, 189, 192, 199, 205, 206, 215, 216, 225, 228, 231, 234, 239, 244, 249, 250, 251, 269, 275, 280, 280, 286, 288, 296, 297, 309, 319, 324, 325, 328, 332, 335, 345, 351, 357, 363, 370, 399, 405, 411, 418, 424, 428, 434, 436, 447, 455, 474, 479, 492, 497, 497, 505, 508, 522, 542]}, "dispersion_cm-1": {"(ζ, 0, 0)": {"ζ = 0": [0, 0, 0, 15, 59, 64, 71, 76, 78, 79, 83, 88, 89, 98, 98, 101, 113, 115, 123, 125, 132, 133, 134, 147, 151, 152, 157, 162, 163, 165, 168, 175, 182, 184, 193, 193, 198, 200, 203, 204, 212, 215, 219, 219, 229, 232, 234, 242, 249, 256, 262, 264, 267, 273, 274, 274, 285, 287, 304, 305, 318, 320, 326, 332, 333, 352, 352, 356, 367, 381, 382, 385, 388, 393, 414, 425, 428, 432, 433, 443, 469, 475, 481, 489, 494, 501, 513, 519, 519, 551], "ζ = 1/2*": [-19, 23, 28, 44, 59, 66, 67, 75, 78, 79, 85, 89, 94, 95, 98, 101, 115, 115, 121, 125, 131, 135, 136, 146, 150, 151, 152, 160, 161, 165, 167, 179, 182, 183, 186, 189, 193, 200, 205, 210, 213, 215, 217, 222, 230, 232, 234, 239, 250, 257, 258, 258, 267, 273, 276, 277, 284, 285, 300, 306, 317, 324, 328, 335, 341, 344, 355, 361, 365, 376, 382, 387, 391, 395, 414, 425, 427, 429, 437, 442, 464, 476, 482, 494, 495, 500, 506, 519, 525, 551], "ζ = 1": [-29, 42, 43, 47, 56, 69, 71, 71, 78, 82, 88, 89, 92, 93, 101, 104, 105, 121, 122, 127, 131, 139, 141, 144, 149, 149, 149, 156, 161, 170, 171, 172, 179, 181, 182, 185, 187, 200, 208, 209, 211, 216, 221, 224, 230, 234, 236, 242, 245, 250, 253, 260, 268, 272, 278, 280, 284, 285, 295, 304, 323, 325, 326, 338, 340, 348, 358, 359, 365, 373, 384, 384, 390, 400, 414, 423, 425, 427, 440, 443, 462, 475, 484, 496, 497, 498, 504, 518, 527, 551]}, "(0, ζ, 0)": {"ζ = 0": [0, 0, 0, 23, 59, 64, 71, 74, 76, 79, 80, 87, 97, 98, 98, 105, 108, 115, 123, 125, 132, 133, 147, 147, 148, 157, 160, 161, 165, 168, 175, 182, 182, 184, 186, 193, 198, 201, 201, 203, 209, 212, 217, 219, 220, 232, 234, 242, 249, 256, 262, 267, 269, 273, 274, 275, 280, 285, 287, 304, 305, 320, 326, 332, 337, 350, 352, 361, 367, 375, 385, 388, 393, 400, 414, 418, 432, 433, 434, 461, 468, 469, 481, 494, 501, 502, 513, 519, 524, 531], "ζ = 1/2*": [52, 58, 62, 67, 69, 72, 73, 73, 76, 78, 86, 90, 95, 100, 111, 115, 122, 127, 128, 131, 133, 144, 145, 148, 148, 151, 162, 166, 166, 167, 174, 175, 177, 181, 189, 189, 190, 192, 206, 207, 213, 219, 224, 230, 232, 234, 237, 243, 250, 250, 254, 266, 274, 279, 284, 285, 295, 296, 304, 304, 310, 321, 327, 327, 330, 335, 347, 349, 358, 364, 382, 387, 406, 411, 418, 422, 430, 435, 435, 453, 454, 471, 482, 488, 490, 500, 502, 517, 522, 540], "ζ = 1": [-29, 42, 43, 47, 56, 69, 71, 71, 78, 82, 88, 89, 92, 93, 101, 104, 105, 121, 122, 127, 131, 139, 141, 144, 149, 149, 149, 156, 161, 170, 171, 172, 179, 181, 182, 185, 187, 200, 208, 209, 211, 216, 221, 224, 230, 234, 236, 242, 245, 250, 253, 260, 268, 272, 278, 280, 284, 285, 295, 304, 323, 325, 326, 338, 340, 348, 358, 359, 365, 373, 384, 384, 390, 400, 414, 423, 425, 427, 440, 443, 462, 475, 484, 496, 497, 498, 504, 518, 527, 551]}, "(0, 0, ζ)": {"ζ = 0": [0, 0, 0, 15, 59, 71, 72, 76, 76, 79, 81, 83, 89, 98, 98, 101, 109, 115, 123, 125, 132, 134, 140, 147, 151, 151, 157, 162, 165, 167, 168, 175, 182, 184, 192, 193, 198, 200, 201, 203, 212, 215, 219, 219, 222, 232, 234, 242, 249, 262, 264, 267, 272, 274, 274, 280, 285, 287, 304, 305, 310, 320, 326, 333, 334, 352, 352, 352, 367, 381, 382, 385, 388, 393, 414, 418, 428, 432, 433, 435, 462, 469, 481, 489, 497, 501, 513, 519, 521, 564], "ζ = 1/4*": [19, 27, 30, 44, 59, 70, 70, 73, 76, 78, 80, 87, 87, 96, 99, 103, 105, 114, 121, 122, 128, 138, 139, 144, 147, 150, 157, 162, 163, 164, 170, 175, 182, 182, 192, 195, 195, 200, 201, 208, 214, 215, 217, 222, 222, 232, 234, 241, 253, 258, 264, 271, 271, 272, 275, 282, 285, 287, 301, 307, 314, 318, 327, 333, 335, 341, 352, 357, 369, 378, 381, 388, 388, 393, 414, 415, 428, 429, 433, 447, 461, 474, 481, 487, 489, 506, 510, 518, 521, 566], "ζ = 1/2": [32, 41, 49, 56, 61, 63, 65, 71, 75, 79, 87, 91, 92, 94, 99, 99, 101, 114, 116, 116, 130, 134, 137, 142, 146, 147, 157, 162, 164, 166, 172, 174, 179, 181, 194, 194, 195, 199, 199, 208, 214, 216, 216, 223, 228, 230, 236, 241, 252, 255, 265, 269, 270, 275, 276, 285, 286, 287, 299, 306, 316, 323, 325, 333, 335, 340, 351, 352, 371, 377, 381, 388, 392, 393, 413, 414, 428, 432, 433, 451, 461, 470, 481, 489, 494, 500, 507, 518, 521, 568]}}, "density_of_states": {"bin_width_cm-1": 40, "percent_of_modes": [1, 9, 9, 11, 11, 10, 8, 8, 7, 5, 6, 4, 6, 2, 0], "percent_imaginary": 0.1}, "mean_frequency_cm-1": null, "zero_point_energy_meV_per_atom": null, "vibrational_entropy_J_per_K_mol_atoms": null, "isochoric_heat_capacity_J_per_K_mol_atoms": null}, "structure": {"cell": {"a": 18.447, "b": 5.895, "c": 8.14, "beta": 111.19}, "sites": [["Ba", "4i", 0.1176, 0, 0.7242], ["Ba", "4i", 0.2141, 0, 0.3006], ["Mg", "4g", 0, 0.2442, 0], ["Mg", "4i", 0.3235, 0, 0.9909], ["Mn", "4i", 0.4245, 0, 0.556], ["F", "4e", 0.25, 0.25, 0], ["F", "4h", 0, 0.2617, 0.5], ["F", "4i", 0.0208, 0, 0.1757], ["F", "4i", 0.2692, 0, 0.7398], ["F", "4i", 0.363, 0, 0.2513], ["F", "4i", 0.4772, 0, 0.8289], ["F", "8j", 0.1091, 0.245, 0.0154], ["F", "8j", 0.1574, 0.2512, 0.4871]], "relaxed_in": "r²SCAN+U (U = 1.7 eV on Mn)", "starting_structure": "a calculated one from the Materials Project"}, "ground_state": {"method": "r²SCAN+U", "program": "our DFT code", "energy_above_hull_meV_per_atom": 0, "magnetic_order": "ferromagnetic", "kind_of_order_is_decided_in_this_method": false}, "notes_on_the_results": {"notes": ["There are imaginary modes at 1 of the 6 wavevectors that were calculated. The lowest calculated mode is 29i cm⁻¹ at the zone-boundary point q = (1, 0, 0). It has 74% of its kinetic energy on F and 25% on Ba. F moves furthest. So the crystal would distort at 0 K, unless zero-point motion prevents it. Heat can make such a structure stable, which harmonic phonons can't show.", "The sums over the modes don't count as values, since they need every mode to be real. With every imaginary mode taken as a real one of the same size, the sums over the zone give a mean frequency of 253 cm⁻¹, a zero-point energy of 47.0 meV per atom, and at 298 K an entropy of 26.4 and a heat capacity of 21.6 J/(K·mol of atoms).", "The forces are those of its calculated ferromagnetic order at 0 K.", "The remaining notes are on the crystal's structure and ground state.", "The magnetic order is undecided, since the lowest states are too close to rank with confidence.", "The gap depends on the order: in r²SCAN+U and on the same k-points, another state, with opposed spins and no net moment, has a gap that is 0.21 eV wider."]}, "run_times": {"this_property": ["Our DFT code, r²SCAN+U single point, 234 runs (spin-polarised): from 24 s (30 atoms, 48 k-points) to 84 s (60 atoms, 24 k-points) on 16 vCPUs (AMD EPYC), summing to 3.6 h.", "Our DFT code, PBEsol+U single point, 2 runs (30 atoms, spin-polarised): 26 s (24 k-points) and 49 s (120 k-points) on 4 vCPUs (Intel Xeon 6975P-C).", "Our DFT code, PBEsol+U relaxation (30 atoms, 24 k-points, spin-polarised, 6 steps): 26 s on 4 vCPUs (Intel Xeon 6975P-C).", "Our DFT code, PBEsol+U single point with band energies, 2 runs (30 atoms, 120 k-points, spin-polarised): 2.4 min (bands at 74 k-points) and 2.8 min (bands at 25 k-points) on 4 vCPUs.", "Our DFT code, PBEsol+U DFPT permittivity and Born charges with their ground state (30 atoms, 24 k-points, spin-polarised): 80 s on one H100 GPU.", "phonopy, phonon spectrum and thermal properties from given force constants (30 atoms): 19 s on 4 vCPUs (AMD EPYC).", "phonopy, phonon density of states from given force constants (30 atoms): 8 s on 4 vCPUs (AMD EPYC).", "phonopy, phonon dispersion from given force constants (30 atoms): 3 s on 4 vCPUs (AMD EPYC).", "Together these used 58 vCPU-hours and 80 s of an H100."]}}